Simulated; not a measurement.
{"formula": "Hf", "space_group": "P6_3/mmc", "property": "formation and cohesive energy", "units": {"cohesive energy": "eV per atom"}, "notes": ["The measured volume is a single paper's, mostly at room temperature, and other papers' can differ from it by 1 or 2%.", "These energies are for 0 K, without zero-point motion, and without spin–orbit coupling unless their method names it.", "The starting structure is a measured one from the Crystallography Open Database, with 2 atoms in the primitive cell.", "A method without structure_from relaxed the crystal itself. Its time sums all of its runs on this crystal, with any search of magnetic orders. A method with structure_from starts from that ground state, whose runs its time leaves out, and so does one with relaxed_again_from, which then relaxes the crystal by its own method. Runs on elements and free atoms, which many crystals share, are mostly left out too. Machines differ, so like runs' times can differ severalfold. K-points are counted before symmetry."], "calculated": {"meta-GGAs": [{"method": "r²SCAN", "program": "our DFT code", "values": {"cohesive energy": 6.36}, "volume_above_measured_percent": 0.1, "vCPU_hours": 0.15, "longest_run": "Our DFT code, r²SCAN relaxation (2 atoms, 5,733 k-points, 4 steps): 43 s on 4 vCPUs (AMD EPYC)"}, {"method": "r²SCAN", "program": "VASP 6.6.1", "values": {"cohesive energy": 6.43}, "volume_above_measured_percent": -0.4}, {"method": "r²SCAN+rVV10", "program": "our DFT code", "values": {"cohesive energy": 6.69}, "volume_above_measured_percent": -1.1, "vCPU_hours": 0.1, "longest_run": "Our DFT code, r²SCAN+rVV10 relaxation (2 atoms, 2,560 k-points, 5 steps): 25 s on 4 vCPUs (AMD EPYC)"}]}}